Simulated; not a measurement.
{"formula": "Pd4Pt2Au", "space_group": "C2/m", "property": "plasma frequency and Fermi velocity", "method": {"name": "r²SCAN", "program": "The DFT code and BoltzTraP2 26.3.1", "known_error": "In our tests on 28 metals, its plasma frequencies missed the measured ones by 13% in the median and were mostly too high, most of all in the magnets Fe and FeSn, at 1.7 and 2.6 times the measured."}, "notes": ["BoltzTraP2 interpolated the bands from 11165 irreducible k-points. The sums over the Fermi surface are at 300 K, without spin–orbit coupling. The plasma frequency is Drude's, unscreened. All electrons are taken to have one mean free path λ, which isn't calculated. Correlations that make electrons heavier are left out.", "These are the figures of the magnetic order that is given, and can change much with that order."], "caution": "The crystal's structure or ground state is in some doubt; see the notes after the results.", "structure": {"cell": {"a": 8.776, "b": 3.939, "c": 6.289, "beta": 98.44}, "sites": [["Pd", "4i", 0.2848, 0, 0.8545], ["Pd", "4i", 0.4289, 0, 0.2893], ["Pt", "4i", 0.1441, 0, 0.4317], ["Au", "2a", 0, 0, 0]], "relaxed_in": "r²SCAN", "starting_structure": "a calculated one from the Alexandria database"}, "values": {"plasma_frequency_eV": 4.68, "rms_fermi_velocity_1e5_m_per_s": 2.96, "resistivity_times_mean_free_path_1e-16_ohm_m2": 8.68, "lowest_plasma_frequency_eV": 4.31, "highest_plasma_frequency_eV": 5.0, "resistivity_times_mean_free_path_along_best_axis_1e-16_ohm_m2": 7.98, "resistivity_times_mean_free_path_along_worst_axis_1e-16_ohm_m2": 10.4, "spin_polarisation_of_current_percent": 12}, "ground_state": {"method": "r²SCAN", "program": "dft", "energy_above_hull_meV_per_atom": 25, "magnetic_order": "ferromagnetic", "kind_of_order_is_decided_in_this_method": false}, "notes_on_the_results": {"notes": ["The plasma frequency is 5.00 eV normal to the ab plane, 4.70 along b and 4.31 along a, with a root mean square of 4.68.", "The resistivity times λ is 7.98 × 10⁻¹⁶ Ω m² at 2° from c, 8.06 along b and 10.4 at 2° from the normal to the bc plane, with a harmonic mean of 8.68.", "The mean plasma frequency is 3.51 eV for the majority spin and 3.10 eV for the minority spin, which add in squares. In these sums the two spins have 0.56 and 0.91 states per eV and atom, with root-mean-square velocities of 3.60 and 2.49 × 10⁵ m/s. With one relaxation time, the current's spin polarisation is 12%, in favour of the majority spin.", "The remaining notes are on the crystal's structure and ground state.", "The magnetic order is undecided, since the lowest states are too close to rank with confidence. DFT often gives a metal weak moments that the real one lacks, so this one's may not be real.", "The moments vanish in a run with spin–orbit coupling, so the magnetic order that is given may exist only without it."]}, "run_times": {"this_property": ["r²SCAN single point with band energies, 36 runs (7 atoms, 810 k-points, spin-polarised): from 17 s (bands at 585 k-points) to 43 s (bands at 559 k-points) on 16 vCPUs, summing to 18 min.", "BoltzTraP2, band interpolation and Boltzmann transport, 3 runs (7 atoms, 17 bands): from 18 s (216 irreducible k-points) to 34 s (1,403 irreducible k-points) on 4 vCPUs (Intel Xeon), summing to 78 s.", "BoltzTraP2, band interpolation and Boltzmann transport, 2 runs (7 atoms, 17 bands): 60 s (4,095 irreducible k-points) and 7.1 min (11,165 irreducible k-points) on 32 vCPUs.", "Together these used 9.1 vCPU-hours."]}}